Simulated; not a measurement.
{"series": "Loss of F from MMe2F2 as a radical, in the gas", "what_changes": "the central atom, M", "about": "These values are gathered from the members' own records, and the series may have further members that aren't given here. A pair of members is compared in the methods that have both. The methods disagree on it if two put it in opposite orders, each by more than any stated margin, and it's otherwise too close to tell if one is within that margin. Signs are counted likewise. A percentage is null where the mean size is within the margin. Agreement between methods doesn't show that they're right.", "quantities": [{"quantity": "the reaction's enthalpy at 298 K, in kJ/mol", "methods_and_checks": ["Single points, in Gaussian bases, on PBE0-D3(BJ) structures, with shared vibrational and spin–orbit terms. CCSD(T) is in a triple-zeta basis, with MP2's correction to quadruple zeta. A member may never have been made. The check that follows covers only the members that are marked as within it. On 36 measured main-group bond enthalpies (nearly all to H, halogens or alkyls, and none of them to Ga or In), ωB97M-V is off by a mean of 10 kJ/mol (3.1%), and passes the marks that were set beforehand."], "members": [{"member": "SiMe2F2", "note": "It's within the check.", "ωB97M-V": 684.3, "PBE0-D3(BJ)": 654.3, "r²SCAN-D4": 665.3, "ωB97M(2)": 679.4, "CCSD(T)": 683.0}, {"member": "GeMe2F2", "note": "It's within the check.", "ωB97M-V": 554.5, "PBE0-D3(BJ)": 541.8, "r²SCAN-D4": 550.1, "ωB97M(2)": 559.8, "CCSD(T)": 561.2}, {"member": "SnMe2F2", "note": "It's within the check.", "ωB97M-V": 506.4, "PBE0-D3(BJ)": 492.5, "r²SCAN-D4": 501.0, "ωB97M(2)": 508.8, "CCSD(T)": 508.2}], "agreement": {"margin": 4.0, "all methods": {"on_each_member's_sign": {"agree": 3, "disagree": 0}, "on_each_pair's_order": {"agree": 3, "disagree": 0}}, "PBE0-D3(BJ) against ωB97M-V": {"on_each_member's_sign": {"agree": 3, "disagree": 0}, "on_each_pair's_order": {"agree": 3, "disagree": 0}, "mean_difference": -18.9, "mean_absolute_difference_as_percent_of_the_mean_size": 3.2, "mean_absolute_difference_in_changes_between_members_as_percent_of_their_mean_size": 9.7}, "r²SCAN-D4 against ωB97M-V": {"on_each_member's_sign": {"agree": 3, "disagree": 0}, "on_each_pair's_order": {"agree": 3, "disagree": 0}, "mean_difference": -9.6, "mean_absolute_difference_as_percent_of_the_mean_size": 1.7, "mean_absolute_difference_in_changes_between_members_as_percent_of_their_mean_size": 8.2}, "ωB97M(2) against ωB97M-V": {"on_each_member's_sign": {"agree": 3, "disagree": 0}, "on_each_pair's_order": {"agree": 3, "disagree": 0}, "mean_difference": 0.933, "mean_absolute_difference_as_percent_of_the_mean_size": 0.7, "mean_absolute_difference_in_changes_between_members_as_percent_of_their_mean_size": 5.7}, "CCSD(T) against ωB97M-V": {"on_each_member's_sign": {"agree": 3, "disagree": 0}, "on_each_pair's_order": {"agree": 3, "disagree": 0}, "mean_difference": 2.4, "mean_absolute_difference_as_percent_of_the_mean_size": 0.6, "mean_absolute_difference_in_changes_between_members_as_percent_of_their_mean_size": 4.5}}}, {"quantity": "the length of the bond that breaks, in Å", "methods_and_checks": ["Relaxed in PBE0-D3(BJ), in the DFT code. On 33 measured gas-phase bond lengths, PBE0-D3(BJ) is off by a mean of 0.009 Å (0.5%), and passes the marks that were set beforehand."], "members": [{"member": "SiMe2F2", "PBE0-D3(BJ)": 1.597}, {"member": "GeMe2F2", "PBE0-D3(BJ)": 1.733}, {"member": "SnMe2F2", "PBE0-D3(BJ)": 1.925}]}]}